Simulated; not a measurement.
{"step": "Ru(dmbd)(CO)3* → Ru(CH3C(CH)C(CH2)CH3)(CO)3* + H*", "covered_by": "O*, 10 in the cell, or 5.9 a nm²", "abbreviations": {"dmbd": "2,3-dimethylbutadiene, C6H10"}, "face": "Ru(10-15)", "about": "Part of a network of reactions for the thermal atomic layer deposition of Ru on itself. The slab was cut from the crystal at rev-vdW-DF2's lattice (a = 2.711, c = 4.276 Å), and is 7.2 Å thick, with its lowest 50% of atoms held. It has narrow (0001) terraces, between steps of both close-packed sorts. In rev-vdW-DF2's tests of this slab with Cl, CO and an adatom, a finer k-mesh than the energies' moved an energy of adsorption by up to 0.01 eV (0.6%), a wider cell (where the site was the same) by 0.01 eV (0.6%), and more held layers by 0.13 eV (7.0%), where the percentages are of those energies' mean size.", "method": "Plane-wave PAW DFT in our DFT code. rev-vdW-DF2 made the structures and vibrations, from starts that learned potentials proposed, and r²SCAN+rVV10, optB88-vdW and RPBE are single points on those structures. optB88-vdW is close kin to rev-vdW-DF2, so their agreement shows little. RPBE has no dispersion, so it binds large fragments too weakly, to the slab and to each other. A star marks what is adsorbed. Energies are electronic, with no zero-point energy unless they say so. PET-MAD ran with D3 dispersion. The slab is Ru100, with its lowest 50 atoms held, in a cell of 1.69 nm² by 25 Å, with a dipole correction. Its k-mesh is 2×2 shifted for structures and 2×2 shifted for energies, which are extrapolated from a Gaussian smearing of 0.2 eV. Each energy had a search for lower electronic states. rev-vdW-DF2's also tested for a magnet, and the other methods have spin only where it found one. In a bond or a structure the slab's atoms are marked (s) and the layer's (l), and z is from the slab's highest atom under the layer alone. Atoms count as bonded within 1.22 times the sum of their covalent radii plus 0.1 Å, and hollows of different stacking aren't told apart. Wavenumbers are with the slab held still, so by the reduced mass the stretch of a bond to one of its atoms is too low, by up to about half where that atom is much the lighter. The layer is held still too, so the stretch of a heavy atom's bond to one of its light atoms can be several times too low. The layer's copies are spectators, and whatever the equation names is added to them. Every structure has that same count, which stay whole on the slab but are arranged anew, and its energy is taken against the layer alone, as its own search arranged it, which needn't be the lowest way. What is added can squeeze the spectators into the rest of a small cell, which can cost more than on a wide face at this coverage. Only a metal atom that is added, bare or in a complex, may bond to spectators, and not if one of its ligands is their like. Any other bond to one counts as another species, and so as another step. Whether such a layer would form, or last at a process's temperature, isn't tested here. Each reactant and product is at its lowest found, in a cell of its own with the whole layer. But Ru(dmbd)(CO)3* was sought by landing the free molecule, so a lower form may lie behind a barrier. A path may pass through such a form, and the values still count from the given one.", "the_layer_alone_in_rev-vdW-DF2": {"copies_by_their_bonds": {"O to 3 Ru": 8, "O to 2 Ru": 2}}, "search": "The learned potential PET-MAD began 18 scans and 40 guesses with the bonds half made, tried tops in 128 further arrangements of the spectators, and refined the lowest. A further search put DFT's top on the clean face among the spectators. DFT tried only the lowest few paths, and a lower one may exist. Moves between sites, of the spectators too, are taken to be faster than the step.", "known_errors": ["Against 15 barriers of small molecules on Ru, Rh, Ir and NiAl, derived from measurements (three are those of functionals that match molecular beams, one of them RPBE), the mean absolute error was 0.41 eV (46% of the mean size) in rev-vdW-DF2, 0.50 (55%) in r²SCAN+rVV10, 0.35 (39%) in optB88-vdW and 0.16 (18%) in RPBE. On average rev-vdW-DF2 put the 7 from the gas 0.56 eV (77%) too low, the 5 splittings on the surface 0.29 eV (31%) too low and the 3 recombinations 0.28 eV (22%) too high. In rev-vdW-DF2, 29 differences between them of over 0.2 eV (0.87 on average) were 58% off, and 86% had the right sign. So rev-vdW-DF2 missed our pass mark (0.2 eV and 25%, with differences under 50% off and 85% right in sign). RPBE met it. Trends between faces are barely tested. No measured case had a halogen, a precursor or a large ligand, or was on Mo or a silicide.", "In all 26 whole reactions that were checked against tabulated enthalpies (of metal halides, carbonyls and RuO₄), all four methods put the way from the gaseous precursor to the film too far uphill, by a mean 1.6 to 1.9 eV a molecule (47% to 57% of the mean size). Their spread doesn't show this error, and how it's shared among the steps is unknown.", "That check is of clean faces. Among spectators only two values were checked, water's binding among O on Ru and CO's barrier to burning among O on Rh (with 0.44 of a layer, against the measured 0.5), and the mean absolute error was 0.18 eV (20% of the mean size) in rev-vdW-DF2, 0.33 (37%) in r²SCAN+rVV10, 0.18 (21%) in optB88-vdW and 0.27 (30%) in RPBE. These are too few for a pass.", "A lower arrangement may exist. A fragment that is no step's reactant has seldom had such a start.", "Of 161 random states and tops on covered faces, a search twice as long from another seed found one lower by over 0.1 eV for 29 (18%), by 1.12 eV at most, and only a higher one for 25. It found one for 1 of the 2 that had none.", "In 14 random cases with no spin in the narrower cells, VASP's r²SCAN+rVV10 gave the saddles' heights over their two ends within 0.008 eV of this program's on average (1.0% of their mean size), and 0.04 eV at worst."], "outcome": "The top is a saddle that was converged on DFT's forces, with a negative curvature along its mode. DFT relaxations from its two sides gave the structures before and after it. Those could stop at 0.05 eV/Å, so either may be a shelf and no true minimum.", "top_above_the_reactants_eV": {"covered": {"rev-vdW-DF2": 1.26, "r²SCAN+rVV10": 1.34, "optB88-vdW": 1.41, "RPBE": 1.45, "range": "0.19 eV, 14% of their mean size (0.15 eV without RPBE)"}, "clean": {"rev-vdW-DF2": 0.59, "r²SCAN+rVV10": 0.62, "optB88-vdW": 0.63, "RPBE": 0.6}}, "top_above_the_free_molecule_eV": {"covered": {"rev-vdW-DF2": -1.98, "r²SCAN+rVV10": -2.51, "optB88-vdW": -1.71, "RPBE": 1.21, "range": "3.72 eV, 201% of their mean size (0.80 eV without RPBE)", "signs": "differ, but only by RPBE's"}, "clean": {"rev-vdW-DF2": -4.25, "r²SCAN+rVV10": -4.98, "optB88-vdW": -4.04, "RPBE": -1.29}}, "rise_of_the_top_from_the_clean_face_eV": {"rev-vdW-DF2": 2.27, "r²SCAN+rVV10": 2.47, "optB88-vdW": 2.33, "RPBE": 2.5, "range": "0.23 eV, 10% of their mean size (0.20 eV without RPBE)", "signs": "agree"}, "entrance": "PET-MAD pressed the molecule through the layer onto the slab and lifted it off in several ways, and DFT relaxed only the highest point of the lowest one or two, with the height of its centre held and springs that keep its bonds from stretching far, which can raise it. A point whose layer then moved by over 0.8 Å is passed over, so the easiest way in may be lower. It lay 2.5 Å from the slab, and at -0.66 eV against the free molecule in rev-vdW-DF2. So no clear barrier over the gas was seen, but the potential may hide one further in. The layer moved by up to 0.3 Å in that relaxation, so a point further in may lie higher.", "rates": {"about": "By transition-state theory, at kT/h over the highest in free energy of the top and the two sides, with no tunnelling, diffusion or count of equivalent paths. Where two fragments meet, a constant is per site, and is to be multiplied by both coverages. The adsorbate's atoms vibrate harmonically on a rigid slab, with imaginary modes and those under 50 cm⁻¹ raised to that, which understates the entropy of what is loosely bound. They leave out the layer's own vibrations and the entropy of its arrangements. The products apart have no energy here, so no rise to them is counted.", "°C": [200, 300, 400], "forward": {"rev-vdW-DF2_zero_point_change_to_the_top_eV": -0.21, "rev-vdW-DF2_prefactor_over_the_top_at_300_°C_per_s": "1.2e+13", "log10_rate_constant_per_s": {"rev-vdW-DF2": [1.8, 3.8, 5.3], "r²SCAN+rVV10": [1.0, 3.2, 4.7], "optB88-vdW": [0.1, 2.5, 4.1], "RPBE": [-0.3, 2.1, 3.8], "range": [2.1, 1.7, 1.5], "range_without_RPBE": [1.7, 1.3, 1.2]}}, "from_the_gas": {"about": "Of an ideal gas that is trapped at every collision, and then either leaves or takes this step, on 15 sites a nm². It assumes a free way to where the path begins, which may be a ready hole in the layer, so the real chance may be orders of magnitude lower.", "collisions_per_site_and_s_at_10_Pa": [4900.0, 4500.0, 4100.0], "log10_chance_per_collision_if_the_way_in_is_free": {"rev-vdW-DF2": [0.0, 0.0, 0.0], "r²SCAN+rVV10": [0.0, 0.0, 0.0], "optB88-vdW": [0.0, 0.0, 0.0], "RPBE": [-19.4, -17.4, -15.9], "range": [19.4, 17.4, 15.9], "range_without_RPBE": [0.0, 0.0, 0.0]}}}, "in_rev-vdW-DF2": {"apart": {"Ru(dmbd)(CO)3*": "Ru to 4 Ru; C to 2 Ru (×2); O to 1 Ru; C to 1 Ru; O to 2 Ru"}, "along_the_path": {"before": {"eV_against_the_top_on_the_structures_mesh": -1.24, "parting_C11–H12_Å": 1.09, "bonded": "Ru to 4 Ru; C to 2 Ru (×2); O to 1 Ru; C to 1 Ru; O to 2 Ru"}, "top": {"eV_against_the_top_on_the_structures_mesh": 0.0, "parting_C11–H12_Å": 1.62, "bonded": "Ru to 5 Ru; C to 1 Ru (×2); H to 2 Ru; C to 2 Ru (×2); O to 1 Ru; O to 2 Ru"}, "after": {"eV_against_the_top_on_the_structures_mesh": -0.2, "parting_C11–H12_Å": 2.23, "bonded": "Ru to 5 Ru; C to 1 Ru (×2); H to 3 Ru; C to 3 Ru; O to 1 Ru; C to 2 Ru; O to 2 Ru"}}, "at_the_top": {"bonds_to_the_slab_Å": {"Ru1–Ru(s)": [2.77, 2.9, 2.9, 2.91, 2.92], "C11–Ru(s)": [2.16], "H12–Ru(s)": [1.78, 1.98], "C18–Ru(s)": [2.02, 2.27], "O19–Ru(s)": [2.19], "C20–Ru(s)": [2.06], "C22–Ru(s)": [1.98, 2.0], "O23–Ru(s)": [2.29, 2.35]}, "own_bonds_Å": {"Ru1–C2": 2.23, "Ru1–C5": 2.32, "C2–C5": 1.43, "C5–C6": 1.5, "Ru1–C10": 2.27, "C5–C10": 1.43, "Ru1–C11": 2.1, "C10–C11": 1.46, "C10–C14": 1.5, "Ru1–C18": 2.07, "C18–O19": 1.24, "Ru1–C20": 2.08, "C20–O21": 1.18, "Ru1–C22": 2.27, "C22–O23": 1.3}, "bader_charge_e": -1.15, "bader_charges_e": {"Ru1": 0.62, "C2": -0.12, "C5": -0.04, "C6": 0.04, "C10": -0.05, "C11": -0.3, "C14": 0.03, "C18": 0.47, "O19": -1.07, "C20": 0.79, "O21": -1.08, "C22": 0.28, "O23": -1.07}, "work_function_eV": {"the_layer_alone": 5.87, "with_it": 5.11}, "wavenumbers_cm-1": "830i 49 72 96 106 129 132 146 159 179 188 200 202 231 263 276 291 330 337 359 363 369 383 415 439 454 466 478 502 512 530 544 559 593 698 743 803 858 910 962 974 981 989 1009 1087 1153 1192 1241 1305 1328 1356 1364 1390 1410 1423 1441 1448 1467 1468 1832 2896 2934 2941 3025 3028 3031 3067 3086 3116", "to_the_nearest_spectators_Å": ["H15–O(l) 2.25", "C20–O(l) 2.72", "C20–O(l) 2.76"], "structure_Å": "Ru1 0.00 0.00 1.06; C2 0.86 -1.06 2.82; H3 0.89 -2.11 2.53; H4 1.80 -0.69 3.24; C5 -0.34 -0.48 3.31; C6 -0.35 0.37 4.54; H7 -0.97 1.27 4.45; H8 -0.76 -0.23 5.36; H9 0.67 0.67 4.82; C10 -1.54 -0.72 2.57; C11 -1.37 -1.56 1.38; H12 -2.92 -1.62 0.89; H13 -0.96 -2.57 1.54; C14 -2.84 -0.17 3.07; H15 -3.64 -0.21 2.34; H16 -3.14 -0.80 3.93; H17 -2.75 0.86 3.43; C18 -1.57 1.18 0.40; O19 -2.44 1.80 1.03; C20 0.58 1.85 1.81; O21 0.56 2.46 2.81; C22 1.35 -1.61 0.19; O23 1.65 -2.81 0.60; Ru(s) 0.53 -1.13 -1.57; Ru(s) -0.78 1.25 -1.46; Ru(s) -2.10 -1.10 -0.61; Ru(s) 2.50 -0.03 -0.12; Ru(s) 1.29 2.34 -0.06; Ru(s) -3.43 -3.29 -0.05; Ru(s) -3.45 1.37 -0.87; Ru(s) 1.78 -3.56 -1.57; Ru(s) 3.84 -2.51 -0.18; O(l) -5.57 0.08 1.21; O(l) 3.06 1.73 0.71; O(l) 1.67 4.14 0.72"}}, "notes": ["Ru(dmbd)(CO)3* is bound differently on the clean face (Ru to 5 Ru; C to 2 Ru (×2); C to 1 Ru (×2); O to 1 Ru (×2)), so the two faces' values are of unlike states.", "The two faces' tops are bound in unlike ways, so their difference includes a change of path."], "doubts": ["Some of these results are doubtful; see the notes after them."], "notes_on_the_results": {"doubts": ["On PET-MAD 18 of 112 starts of Ru(dmbd)(CO)3* on the clean face broke up, so it may split as it lands. Its state is only the lowest that stayed whole."]}, "run_times": ["a search for a fragment's layers with the learned potential PET-MAD (140 atoms): 4,876 s on 16 vCPUs (AMD EPYC).", "anneals by molecular dynamics, and relaxations with a learned potential, and not DFT (110 atoms): 48 s on one shared H100.", "relaxations with a learned potential, and not DFT (110 atoms): 1 s on one shared H100.", "rev-vdW-DF2 relaxation of a slab in our DFT code, 5 runs (110 atoms): 116 to 241 s each on 16 vCPUs (AMD EPYC, Intel Xeon).", "rev-vdW-DF2 single point on a slab in our DFT code, with a search for lower electronic states, 4 runs (110 to 133 atoms): 81 to 1,042 s each on 16 vCPUs (AMD EPYC).", "a search for a fragment's poses with the learned potential PET-MAD (123 atoms): 3,363 s on 16 vCPUs (Intel Xeon).", "a search for a step's saddles with the learned potential PET-MAD, 3 runs (123 to 133 atoms): 414 to 3,533 s each on 16 vCPUs (AMD EPYC, Intel Xeon).", "a search for a fragment's poses among spectators with the learned potential PET-MAD (133 atoms): 1,035 s on 16 vCPUs (AMD EPYC).", "rev-vdW-DF2 search for a saddle and its ends in our DFT code, with the learned potential PET-MAD choosing the steps (133 atoms): 4,381 s on 16 vCPUs (Intel Xeon).", "r²SCAN+rVV10 single point on a slab in our DFT code, with a search for lower electronic states, 2 runs (110 to 133 atoms): 335 to 928 s each on 16 vCPUs (AMD EPYC, Intel Xeon).", "optB88-vdW single point on a slab in our DFT code, with a search for lower electronic states, 2 runs (110 to 133 atoms): 96 to 107 s each on 16 vCPUs (AMD EPYC).", "RPBE single point on a slab in our DFT code, with a search for lower electronic states, 2 runs (110 to 133 atoms): 61 to 93 s each on 16 vCPUs (AMD EPYC, Intel Xeon).", "rev-vdW-DF2 force constants of an adsorbate by finite differences in our DFT code, 4 runs (133 atoms): 1,062 to 1,840 s each on 16 vCPUs (AMD EPYC, Intel Xeon)."]}